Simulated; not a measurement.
{"material": "TiAl on AlSb(001)", "family": "semiconductors under one contact", "design": {"semiconductor": "AlSb", "face": "(001)", "contact": "TiAl"}, "name": "TiAl on AlSb(001)", "semiconductor": "AlSb", "semiconductor_face": "(001)", "contact": "TiAl", "contact_structure": "L1₀", "contact_space_group": "P4/mmm", "spin": "none, so any magnetic order is left out", "terminating_element": null, "segregated_element": null, "method": "Periodic cells of alternating semiconductor and contact, each with two interfaces and its own orientation of the contact, which takes the strain. The learned potential PET-MAD chose each cell's endings and arrangement. Our DFT code then relaxed all but the semiconductor's middle in r²SCAN (PAW, 480 eV). A barrier joins r²SCAN's Fermi level to the bulk's HSE06 band edges through the electrostatic potential in that middle, with spin–orbit coupling in the valence edge. It and the interface energy are means of the cell's two interfaces. The interface energy is against the bulk semiconductor and the strained contact, whose strain energy is the learned potential's, at the chemical potentials given, which are in the middle of any range that is left free, and against the pure element for any added atoms. That with no reservoir has each cell at the potentials that favour it least, of those that the two crystals allow. A relaxation has settled once its forces are under 0.12 eV/Å and the next step promises under 0.03 eV, or once they are under 0.35 eV/Å and two steps have gained under 0.03 eV.", "check_against_measurements": {"summary": "The calculated electron barriers were compared with 84 published values, for cleanly laid metals and a few silicides on 16 semiconductors, and their difference between two semiconductors under one contact was 0.42 eV off (root mean square), or 0.38 eV without two partly finished cases. Diamond, SiC, GaN and ZnO were then set aside, as their barriers had been 0.6 to 1.2 eV off in separate checks of changing the contact, and on the other eleven it was 0.30 eV off, against 0.58 eV for predicting none, with barriers that were 0.16 eV too low on average, and nearly 0.4 eV on ZnS, ZnTe and CdTe. The difference between two contacts on one III–V crystal was worse than predicting none, and so was that between two nitrides or other such compounds on Si or Ge. On Ge, counting a later comparison, six of the seven contacts that were calculated under 0.35 eV measure 0.49 to 0.60. The ordered alloys, InAs, GaSb, AlSb, AlP, BP, BAs, BeTe, CdSe, the polar faces of CdS, compound contacts on any of these but Si and Ge, hole barriers, interface energies and the effect of changing the face are unchecked.", "properties": {"electron barrier": {"bar": "missed, with an error in a change of 0.42 eV, against a bar of 0.40 and 1.50 for predicting no change, once two partly finished cases are counted", "least_change_taken_as_resolved": "0.45 eV"}}, "failed": {"a barrier's change between two contacts on one III–V crystal": "an error in a change of 0.22 eV, against a bar of 0.40 and 0.17 for predicting no change", "a barrier's change between two nitrides or other such compounds on Si or Ge": "an error in a change of 0.36 eV, against a bar of 0.40 and 0.26 for predicting no change"}}, "notes": ["every interface is clean and at 0 K; the search lets the outer 3 to 4 Å of each crystal mix, which for a reactive metal can take up most or all of the contact, as that may be only 11 Å thick", "the search is short and can miss the lowest arrangement, and the barriers have no image lowering or band bending", "the k-mesh is shifted to leave out the zone's centre, so states at a band's very edge aren't sampled; a negative barrier means that the Fermi level lies in the band, and its size is rough", "VASP supplied the band edges' small steps from the k-mesh to the true extrema, and the spin–orbit shift"], "electron_barrier_eV": 0.99, "hole_barrier_eV": 0.58, "hse06_band_gap_eV": 1.57, "interface_energy_J_per_m2": 0.98, "interface_energy_with_no_reservoir_J_per_m2": 1.04, "values_are": "means over the cells", "cells_without_a_result": 0, "barrier_standard_error_eV": 0.1, "barrier_standard_error_is": "from the 0.14 eV by which such a contact's cells usually scatter", "chemical_potentials_against_the_elements_eV": {"Al": -0.27, "Sb": -0.27, "Ti": -0.64}, "cells": [{"contact_face": "(001)", "contact_strains_percent": [-1.7, -1.7], "area_angstrom2": 38.2, "formula": "Al33Sb17Ti15", "electron_barrier_eV": 1.08, "hole_barrier_eV": 0.49, "interface_energy_J_per_m2": 1.07, "k_mesh": [4, 4, 1], "largest_force_eV_per_angstrom": 0.115, "relaxation_settled": true, "thickest_mixed_layer_angstrom": 0.0, "contact_atoms": 32, "contact_atoms_over_3.6_angstrom_from_the_semiconductors": 21, "structure_from_the_learned_potential": {"lattice_angstrom": [[4.37, 4.37, 0.0], [-4.37, 4.37, 0.0], [3.056, 0.429, 38.726]], "species": ["Ti", "Ti", "Ti", "Ti", "Ti", "Al", "Al", "Al", "Al", "Al", "Sb", "Sb", "Al", "Al", "Sb", "Sb", "Al", "Al", "Sb", "Sb", "Al", "Al", "Sb", "Sb", "Al", "Al", "Sb", "Sb", "Al", "Al", "Sb", "Sb", "Al", "Al", "Sb", "Sb", "Al", "Al", "Sb", "Sb", "Sb", "Al", "Al", "Al", "Al", "Ti", "Ti", "Ti", "Ti", "Ti", "Al", "Al", "Al", "Al", "Al", "Ti", "Ti", "Ti", "Ti", "Ti", "Al", "Al", "Al", "Al", "Al"], "cartesian_positions_angstrom": [[-0.42, 0.869, -17.519], [0.431, 3.507, -17.519], [1.321, 6.134, -17.504], [-1.31, 6.984, -17.502], [-2.178, 4.374, -17.403], [2.189, 4.376, -15.609], [1.304, 1.766, -15.494], [-1.299, 2.613, -15.492], [-0.407, 5.22, -15.456], [0.413, 7.9, -15.45], [0.0, 6.554, -13.136], [-0.002, 2.177, -13.11], [2.182, 2.282, -11.604], [2.182, 6.466, -11.603], [-2.184, 4.374, -10.132], [2.184, 4.374, -9.965], [-4.325, 4.371, -8.501], [-0.047, 4.371, -8.498], [0.001, 2.186, -6.959], [0.001, 6.556, -6.959], [-2.185, 2.185, -5.408], [2.185, 2.185, -5.408], [-2.185, 4.37, -3.863], [2.185, 4.37, -3.863], [0.0, 0.0, -2.318], [0.0, 4.37, -2.318], [0.0, 2.185, -0.772], [0.0, 6.555, -0.772], [2.185, 6.555, 0.772], [2.185, 2.185, 0.772], [-2.185, 4.37, 2.318], [2.185, 4.37, 2.318], [0.0, 0.0, 3.863], [0.0, 4.37, 3.863], [0.0, 2.185, 5.408], [0.0, 6.555, 5.408], [-2.24, 2.182, 6.974], [2.238, 2.185, 6.974], [2.219, 4.369, 8.465], [-2.176, 4.369, 8.483], [-0.002, 6.554, 10.763], [-3.47, 4.847, 10.818], [-0.906, 3.893, 10.826], [2.678, 5.62, 10.867], [1.683, 3.122, 10.862], [0.002, 2.182, 12.759], [-1.769, 5.679, 12.903], [-2.599, 3.06, 12.904], [3.5, 3.949, 12.91], [0.871, 4.788, 12.91], [0.0, 6.554, 14.97], [-0.873, 3.921, 14.968], [2.634, 5.683, 14.97], [1.74, 3.052, 14.97], [-3.496, 4.814, 14.97], [-1.747, 5.68, 17.052], [-2.617, 3.049, 17.049], [0.872, 4.8, 17.038], [0.004, 2.186, 17.072], [3.5, 3.937, 17.051], [0.006, 6.544, 19.136], [-0.865, 3.931, 19.141], [2.614, 5.677, 19.141], [1.748, 3.064, 19.138], [-3.493, 4.801, 19.131]]}, "structure_relaxed_in_r2scan": {"lattice_angstrom": [[4.37, 4.37, 0.0], [-4.37, 4.37, 0.0], [3.057, 0.431, 38.604]], "species": ["Ti", "Ti", "Ti", "Ti", "Ti", "Al", "Al", "Al", "Al", "Al", "Sb", "Sb", "Al", "Al", "Sb", "Sb", "Al", "Al", "Sb", "Sb", "Al", "Al", "Sb", "Sb", "Al", "Al", "Sb", "Sb", "Al", "Al", "Sb", "Sb", "Al", "Al", "Sb", "Sb", "Al", "Al", "Sb", "Sb", "Sb", "Al", "Al", "Al", "Al", "Ti", "Ti", "Ti", "Ti", "Ti", "Al", "Al", "Al", "Al", "Al", "Ti", "Ti", "Ti", "Ti", "Ti", "Al", "Al", "Al", "Al", "Al"], "cartesian_positions_angstrom": [[-0.418, 0.872, -17.505], [0.424, 3.51, -17.502], [1.32, 6.139, -17.479], [-1.317, 6.982, -17.458], [-2.183, 4.38, -17.387], [2.189, 4.378, -15.607], [1.297, 1.763, -15.498], [-1.293, 2.623, -15.496], [-0.407, 5.224, -15.444], [0.412, 7.896, -15.436], [0.006, 6.55, -13.123], [-0.004, 2.16, -13.112], [2.191, 2.281, -11.591], [2.18, 6.464, -11.58], [-2.184, 4.374, -10.122], [2.186, 4.37, -9.956], [-4.329, 4.37, -8.495], [-0.04, 4.372, -8.494], [-0.0, 2.185, -6.952], [0.001, 6.556, -6.952], [-2.185, 2.185, -5.408], [2.185, 2.185, -5.408], [-2.185, 4.37, -3.863], [2.185, 4.37, -3.863], [0.0, 0.0, -2.318], [0.0, 4.37, -2.318], [0.0, 2.185, -0.772], [0.0, 6.555, -0.772], [2.185, 6.555, 0.772], [2.185, 2.185, 0.772], [-2.185, 4.37, 2.318], [2.185, 4.37, 2.318], [0.0, 0.0, 3.863], [0.0, 4.37, 3.863], [0.0, 2.185, 5.408], [0.0, 6.555, 5.408], [-2.245, 2.182, 6.971], [2.243, 2.18, 6.97], [2.229, 4.369, 8.48], [-2.178, 4.366, 8.498], [-0.0, 6.551, 10.772], [-3.474, 4.85, 10.853], [-0.898, 3.888, 10.859], [2.68, 5.622, 10.906], [1.686, 3.117, 10.902], [0.003, 2.181, 12.759], [-1.767, 5.671, 12.916], [-2.606, 3.067, 12.918], [3.498, 3.943, 12.924], [0.874, 4.792, 12.936], [-0.003, 6.558, 14.96], [-0.875, 3.918, 14.948], [2.64, 5.682, 14.954], [1.737, 3.049, 14.953], [-3.498, 4.82, 14.954], [-1.753, 5.683, 17.0], [-2.618, 3.048, 16.99], [0.868, 4.799, 16.971], [0.001, 2.187, 17.049], [3.503, 3.94, 16.997], [0.01, 6.549, 19.057], [-0.87, 3.937, 19.071], [2.605, 5.68, 19.071], [1.751, 3.069, 19.063], [-3.494, 4.795, 19.057]]}}, {"contact_face": "(001)", "contact_strains_percent": [3.6, 3.6], "area_angstrom2": 76.4, "formula": "Al67Sb38Ti27", "electron_barrier_eV": 0.9, "hole_barrier_eV": 0.67, "interface_energy_J_per_m2": 0.89, "rough_electron_barriers_at_the_semiconductors_upper_and_lower_faces_from_the_field_in_its_middle_eV": [0.98, 0.81], "k_mesh": [4, 4, 1], "largest_force_eV_per_angstrom": 0.086, "relaxation_settled": true, "thickest_mixed_layer_angstrom": 0.0, "contact_atoms": 62, "contact_atoms_over_3.6_angstrom_from_the_semiconductors": 41, "structure_from_the_learned_potential": {"lattice_angstrom": [[8.74, 0.0, 0.0], [0.0, 8.74, 0.0], [-2.247, 2.184, 41.289]], "species": ["Ti", "Ti", "Ti", "Ti", "Ti", "Ti", "Ti", "Ti", "Ti", "Al", "Al", "Al", "Al", "Al", "Al", "Al", "Sb", "Al", "Sb", "Sb", "Sb", "Sb", "Al", "Al", "Al", "Al", "Sb", "Sb", "Sb", "Sb", "Al", "Al", "Al", "Al", "Sb", "Sb", "Sb", "Sb", "Al", "Al", "Al", "Al", "Sb", "Sb", "Sb", "Sb", "Al", "Al", "Al", "Al", "Sb", "Sb", "Sb", "Sb", "Al", "Al", "Al", "Al", "Sb", "Sb", "Sb", "Sb", "Al", "Al", "Al", "Al", "Sb", "Sb", "Sb", "Sb", "Al", "Al", "Al", "Al", "Sb", "Sb", "Sb", "Sb", "Al", "Al", "Al", "Al", "Sb", "Sb", "Sb", "Sb", "Sb", "Al", "Al", "Al", "Al", "Al", "Al", "Al", "Al", "Al", "Ti", "Ti", "Ti", "Ti", "Ti", "Ti", "Ti", "Ti", "Ti", "Al", "Al", "Al", "Al", "Al", "Al", "Al", "Al", "Al", "Ti", "Ti", "Ti", "Ti", "Ti", "Ti", "Ti", "Ti", "Ti", "Al", "Al", "Al", "Al", "Al", "Al", "Al", "Al", "Al"], "cartesian_positions_angstrom": [[4.422, 7.284, -17.568], [4.422, 1.451, -17.564], [4.409, 4.368, -17.537], [7.334, 7.302, -17.431], [7.334, 1.432, -17.428], [1.486, 7.302, -17.416], [1.486, 1.431, -17.413], [7.316, 4.366, -17.394], [1.497, 4.365, -17.395], [2.975, 8.734, -15.672], [3.007, 5.851, -15.637], [3.005, 2.881, -15.632], [5.802, 5.784, -15.629], [5.801, 2.955, -15.628], [0.036, 5.771, -15.54], [0.035, 2.965, -15.535], [5.807, 8.737, -15.335], [0.151, 8.74, -15.23], [0.011, 6.761, -13.112], [0.014, 1.982, -13.104], [4.353, 2.937, -13.098], [4.358, 5.809, -13.101], [6.572, 6.519, -11.619], [6.572, 2.226, -11.62], [2.159, 6.504, -11.588], [2.16, 2.241, -11.581], [6.469, 8.743, -10.117], [2.271, 8.742, -10.104], [6.604, 4.373, -10.01], [2.137, 4.375, -9.969], [8.736, 8.742, -8.611], [4.381, 4.372, -8.504], [4.373, 8.741, -8.463], [8.727, 4.372, -8.4], [4.373, 6.547, -6.953], [4.373, 2.196, -6.954], [-0.001, 6.606, -6.967], [-0.001, 2.137, -6.968], [6.555, 2.185, -5.408], [6.555, 6.555, -5.408], [2.185, 2.185, -5.408], [2.185, 6.555, -5.408], [6.555, 4.37, -3.863], [6.555, 0.0, -3.863], [2.185, 4.37, -3.863], [2.185, 0.0, -3.863], [0.0, 0.0, -2.318], [0.0, 4.37, -2.318], [4.37, 0.0, -2.318], [4.37, 4.37, -2.318], [0.0, 2.185, -0.772], [0.0, 6.555, -0.772], [4.37, 2.185, -0.772], [4.37, 6.555, -0.772], [2.185, 6.555, 0.772], [2.185, 2.185, 0.772], [6.555, 6.555, 0.772], [6.555, 2.185, 0.772], [2.185, 0.0, 2.318], [2.185, 4.37, 2.318], [6.555, 0.0, 2.318], [6.555, 4.37, 2.318], [4.37, 4.37, 3.863], [4.37, 0.0, 3.863], [0.0, 4.37, 3.863], [0.0, 0.0, 3.863], [4.37, 6.555, 5.408], [4.37, 2.185, 5.408], [0.0, 6.555, 5.408], [0.0, 2.185, 5.408], [6.554, 2.185, 6.999], [6.554, 6.554, 6.943], [2.184, 2.183, 6.893], [2.184, 6.553, 6.963], [2.19, 0.048, 8.456], [2.187, 4.316, 8.456], [6.557, 8.691, 8.544], [6.554, 4.417, 8.547], [0.049, 0.038, 10.056], [0.046, 4.325, 10.056], [4.327, 0.032, 10.063], [4.323, 4.33, 10.064], [0.681, 6.551, 11.553], [3.657, 6.55, 11.558], [8.498, 2.181, 11.607], [4.599, 2.181, 11.614], [6.543, 6.556, 11.891], [6.536, 2.185, 13.847], [3.574, 2.185, 14.044], [0.751, 2.184, 14.048], [6.532, 8.024, 14.114], [6.534, 5.087, 14.115], [3.63, 5.149, 14.151], [3.629, 7.961, 14.152], [0.698, 7.96, 14.153], [0.698, 5.149, 14.151], [2.166, 0.728, 15.927], [2.167, 3.64, 15.926], [5.097, 0.734, 15.947], [7.974, 0.734, 15.948], [7.976, 3.636, 15.948], [5.098, 3.635, 15.949], [2.166, 6.553, 16.059], [7.988, 6.554, 16.08], [5.084, 6.554, 16.082], [3.617, 5.062, 17.958], [3.618, 2.185, 17.929], [3.617, 8.048, 17.958], [0.716, 5.064, 17.959], [0.716, 2.185, 17.927], [0.715, 8.046, 17.959], [6.538, 5.063, 17.96], [6.537, 2.185, 17.934], [6.538, 8.048, 17.96], [2.166, 3.635, 19.923], [2.166, 0.73, 19.924], [2.165, 6.552, 19.911], [7.986, 3.634, 19.906], [7.986, 0.732, 19.907], [7.986, 6.553, 19.899], [5.087, 3.634, 19.906], [5.087, 0.731, 19.907], [5.084, 6.553, 19.89], [3.663, 5.098, 21.856], [3.663, 2.184, 21.851], [3.663, 8.007, 21.856], [0.67, 5.096, 21.862], [0.676, 2.184, 21.845], [0.67, 8.009, 21.862], [6.532, 5.099, 21.891], [6.536, 2.184, 21.883], [6.533, 8.006, 21.89]]}, "structure_relaxed_in_r2scan": {"lattice_angstrom": [[8.74, 0.0, 0.0], [0.0, 8.74, 0.0], [-2.233, 2.187, 41.188]], "species": ["Ti", "Ti", "Ti", "Ti", "Ti", "Ti", "Ti", "Ti", "Ti", "Al", "Al", "Al", "Al", "Al", "Al", "Al", "Sb", "Al", "Sb", "Sb", "Sb", "Sb", "Al", "Al", "Al", "Al", "Sb", "Sb", "Sb", "Sb", "Al", "Al", "Al", "Al", "Sb", "Sb", "Sb", "Sb", "Al", "Al", "Al", "Al", "Sb", "Sb", "Sb", "Sb", "Al", "Al", "Al", "Al", "Sb", "Sb", "Sb", "Sb", "Al", "Al", "Al", "Al", "Sb", "Sb", "Sb", "Sb", "Al", "Al", "Al", "Al", "Sb", "Sb", "Sb", "Sb", "Al", "Al", "Al", "Al", "Sb", "Sb", "Sb", "Sb", "Al", "Al", "Al", "Al", "Sb", "Sb", "Sb", "Sb", "Sb", "Al", "Al", "Al", "Al", "Al", "Al", "Al", "Al", "Al", "Ti", "Ti", "Ti", "Ti", "Ti", "Ti", "Ti", "Ti", "Ti", "Al", "Al", "Al", "Al", "Al", "Al", "Al", "Al", "Al", "Ti", "Ti", "Ti", "Ti", "Ti", "Ti", "Ti", "Ti", "Ti", "Al", "Al", "Al", "Al", "Al", "Al", "Al", "Al", "Al"], "cartesian_positions_angstrom": [[4.413, 7.299, -17.54], [4.414, 1.434, -17.54], [4.39, 4.367, -17.551], [7.323, 7.314, -17.394], [7.324, 1.418, -17.393], [1.472, 7.309, -17.396], [1.473, 1.423, -17.395], [7.314, 4.366, -17.398], [1.486, 4.366, -17.392], [2.968, 8.736, -15.69], [3.005, 5.836, -15.662], [3.006, 2.896, -15.661], [5.786, 5.77, -15.675], [5.787, 2.962, -15.676], [0.032, 5.754, -15.558], [0.032, 2.979, -15.558], [5.791, 8.736, -15.324], [0.152, 8.738, -15.231], [0.016, 6.714, -13.136], [0.016, 2.025, -13.134], [4.363, 2.926, -13.1], [4.364, 5.81, -13.1], [6.584, 6.509, -11.627], [6.583, 2.23, -11.627], [2.157, 6.493, -11.599], [2.157, 2.246, -11.597], [6.479, 8.74, -10.123], [2.265, 8.739, -10.116], [6.599, 4.369, -10.011], [2.147, 4.37, -9.978], [8.738, 8.74, -8.619], [4.382, 4.37, -8.502], [4.374, 8.74, -8.479], [8.732, 4.37, -8.419], [4.372, 6.55, -6.948], [4.372, 2.189, -6.948], [-0.001, 6.602, -6.965], [-0.001, 2.138, -6.965], [6.555, 2.185, -5.408], [6.555, 6.555, -5.408], [2.185, 2.185, -5.408], [2.185, 6.555, -5.408], [6.555, 4.37, -3.863], [6.555, 0.0, -3.863], [2.185, 4.37, -3.863], [2.185, 0.0, -3.863], [0.0, 0.0, -2.318], [0.0, 4.37, -2.318], [4.37, 0.0, -2.318], [4.37, 4.37, -2.318], [0.0, 2.185, -0.772], [0.0, 6.555, -0.772], [4.37, 2.185, -0.772], [4.37, 6.555, -0.772], [2.185, 6.555, 0.772], [2.185, 2.185, 0.772], [6.555, 6.555, 0.772], [6.555, 2.185, 0.772], [2.185, 0.0, 2.318], [2.185, 4.37, 2.318], [6.555, 0.0, 2.318], [6.555, 4.37, 2.318], [4.37, 4.37, 3.863], [4.37, 0.0, 3.863], [0.0, 4.37, 3.863], [0.0, 0.0, 3.863], [4.37, 6.555, 5.408], [4.37, 2.185, 5.408], [0.0, 6.555, 5.408], [0.0, 2.185, 5.408], [6.554, 2.183, 7.006], [6.554, 6.554, 6.957], [2.185, 2.183, 6.909], [2.185, 6.554, 6.967], [2.187, 0.043, 8.468], [2.186, 4.323, 8.468], [6.554, 8.7, 8.558], [6.553, 4.406, 8.557], [0.045, 0.042, 10.076], [0.044, 4.322, 10.076], [4.325, 0.038, 10.082], [4.324, 4.325, 10.082], [0.675, 6.552, 11.568], [3.668, 6.551, 11.573], [8.532, 2.182, 11.651], [4.565, 2.182, 11.658], [6.544, 6.553, 12.008], [6.54, 2.184, 13.881], [3.566, 2.183, 14.08], [0.767, 2.182, 14.082], [6.537, 7.992, 14.205], [6.537, 5.115, 14.205], [3.629, 5.169, 14.212], [3.629, 7.938, 14.212], [0.709, 7.94, 14.212], [0.709, 5.168, 14.212], [2.168, 0.732, 15.947], [2.168, 3.634, 15.947], [5.1, 0.743, 15.957], [7.976, 0.744, 15.958], [7.976, 3.623, 15.957], [5.1, 3.623, 15.957], [2.169, 6.553, 16.083], [7.983, 6.553, 16.116], [5.093, 6.553, 16.118], [3.62, 5.055, 17.958], [3.624, 2.183, 17.937], [3.62, 8.052, 17.959], [0.716, 5.054, 17.958], [0.711, 2.183, 17.938], [0.716, 8.053, 17.958], [6.538, 5.051, 17.965], [6.539, 2.183, 17.937], [6.538, 8.056, 17.965], [2.169, 3.633, 19.886], [2.168, 0.733, 19.886], [2.168, 6.553, 19.877], [7.986, 3.633, 19.87], [7.986, 0.734, 19.871], [7.99, 6.553, 19.861], [5.09, 3.632, 19.872], [5.089, 0.734, 19.872], [5.083, 6.553, 19.856], [3.669, 5.091, 21.797], [3.673, 2.184, 21.786], [3.669, 8.016, 21.796], [0.667, 5.091, 21.795], [0.67, 2.184, 21.789], [0.667, 8.016, 21.795], [6.534, 5.091, 21.823], [6.538, 2.184, 21.818], [6.534, 8.015, 21.823]]}}], "notes_on_the_results": {"notes": ["the search could add or remove atoms at the chemical potentials given, as if from a reservoir, and the interface energy includes what that gained; had the two crystals been their only source, with pure elements left over, the same cells would give 1.04 J/m², or less if those elements reacted in turn"]}, "run_times": ["structure search with the learned potential PET-MAD, 2 runs (65 to 132 atoms): 572 to 1,006 s each on 16 vCPUs (AMD EPYC).", "r²SCAN relaxation in our DFT code, 2 runs (65 to 132 atoms): 37 to 98 s each on 16 vCPUs (AMD EPYC).", "r²SCAN single point in our DFT code (65 atoms): 185 s on 16 vCPUs (Intel Xeon).", "r²SCAN single point in our DFT code (132 atoms): 157 s on 16 vCPUs (AMD EPYC)."]}